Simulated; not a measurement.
{"formula": "Rb3InBi2", "space_group": "Ibam", "property": "refractive index and optical absorption", "method": {"name": "r²SCAN+rVV10 by independent particles, moved to HSE06's gap, without excitons, local fields, phonons or spin–orbit coupling", "program": "dft", "known_error": "In our test on PbTe, whose gap spin–orbit coupling nearly closes, this method falsely made it a solar cell of 28% efficiency."}, "notes": ["If p, d or f levels of Bi form a band edge, spin–orbit coupling mixes them, which can brighten a weak or forbidden transition, though not one that parity forbids, and can shrink the spread between polarisations.", "The onsets share the error of HSE06's gap. In our tests on 56 compounds of Tl, Pb or Bi, HSE06 without spin–orbit coupling missed the measured gap by 0.5 eV on average, and was usually too wide.", "The remaining notes are on the crystal's structure and ground state.", "The ground state's two gaps alone don't show whether spin–orbit coupling has inverted the bands.", "Without spin–orbit coupling, the gap in r²SCAN+rVV10 of a compound of Pb, Bi or Po can be far wider than the real one, as it is in PbTe and Bi₂Te₃.", "With spin–orbit coupling a gap in r²SCAN+rVV10 is usually too narrow, unless the bands are inverted, so it needn't be nearer the real one than the gap without."], "caution": "Some of these results are doubtful; see the notes after them.", "values": {"refractive_index_at_long_wavelengths": 3.03, "electronic_permittivity": 9.21, "refractive_index_at_589_nm": 3.14, "refractive_index_at_589_nm_by_polarisation": {"along a": 2.88, "along b": 2.93, "along c": 3.56}, "birefringence_at_long_wavelengths": 0.183, "birefringence_at_589_nm": 0.686, "abbe_number": null, "onset_of_direct_absorption_at_1_per_μm_eV": 0.79, "onset_above_band_gap_eV": 0.17, "onset_of_direct_absorption_at_10_per_μm_eV": 1.46, "direct_absorption_at_589_nm_per_μm": 19, "efficiency_of_an_ideal_solar_cell_0.5_μm_thick_by_direct_absorption_percent": 18.0}, "structure": {"cell": {"a": 8.781, "b": 15.905, "c": 7.687}, "sites": [["Rb", "4a", 0, 0, 0.25], ["Rb", "8j", 0.2049, 0.3278, 0], ["In", "4b", 0.5, 0, 0.25], ["Bi", "8j", 0.191, 0.5994, 0]], "relaxed_in": "r²SCAN+rVV10", "starting_structure": "a calculated one from the Alexandria database"}, "ground_state": {"method": "r²SCAN+rVV10", "program": "dft", "energy_above_hull_meV_per_atom": 0, "magnetic_order": "none"}, "notes_on_the_results": {"notes": ["Spin–orbit coupling takes much of HSE06's gap, so this spectrum, which lacks it, may be far from the real one.", "Every transition is moved up by 0.23 eV, which makes the least direct gap 0.66 eV, as in HSE06. The band gap in HSE06 is 0.63 eV, and without phonons nothing is absorbed between the two.", "The transition across r²SCAN+rVV10's least direct gap, at Γ, is forbidden or nearly so: its Kane energy 2|p|²/m is under 0.01 eV. The first transition at that point whose mean Kane energy is 1 eV or more lies 0.08 eV higher.", "Some polarisation reaches 1 per μm at 0.76 eV, and at 0.85 eV all of them do, a spread of 0.09 eV. By axis, it is first reached at 0.76 eV along a, 0.78 eV along b and 0.85 eV along c.", "Up to 8 eV, the mean ε₂, smoothed by 0.1 eV, has a peak of 12 at 3.0 eV.", "Light of 589 nm lies above the direct gap, so the index there is the real part of a complex one, which we haven't tested and which can change fast with the wavelength. The mean index doesn't rise from 656 nm to 486, where it is 3.23 and 3.17, so it has no Abbe number.", "Sunlight (AM1.5G) offers 61.4 mA/cm² above the band gap of 0.63 eV, of which a film 500 nm thick on a mirror, with no reflection at its front, absorbs 55.5. With only the radiative loss of a perfect absorber with that gap, a film's efficiency would be 18.0%.", "Spin–orbit coupling, which is left out, narrows the least direct gap by 0.54 eV, and may move the onsets by as much. A solar cell's efficiency could be far from this one.", "Spin–orbit coupling may invert these bands, which would make this spectrum's edge false."]}, "run_times": {"this_property": ["HSE06 single point with band energies (12 atoms, 32 k-points, bands at 5 k-points): 21 s on 32 vCPUs (AMD EPYC).", "r²SCAN+rVV10 single point with independent-particle optics (12 atoms, 72 k-points, 36-point k-mesh for the optics, 158 bands, k·p interpolation between the k-points): 69 s on 4 vCPUs (AMD EPYC).", "r²SCAN+rVV10 single point with independent-particle optics (12 atoms, 72 k-points, 1 k-point for the optics, 18 empty bands): 43 s on 4 vCPUs (AMD EPYC).", "Together these used 19 vCPU-minutes."]}}